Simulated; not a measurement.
{"formula": "Sr2Zn", "space_group": "Pnma", "property": "Bader charges", "method": {"name": "r²SCAN, with Bader's analysis of the density", "program": "our DFT code", "known_error": "In our tests on over 100 crystals, our DFT code's and VASP's mean charges of an element differed by 0.01 e in the median, and by about 0.3 e at most, in perchlorates, where our DFT code's match a calculation with all the electrons."}, "notes": ["Sites are numbered by element in the order of the structure's list, and are given only where an element's atoms differ by 0.05 e or more.", "A Bader charge is not an oxidation state: in a salt it's usually smaller, and in an alloy it also counts how the atoms share the space.", "Our own script averages the atoms' charges, and gives any maximum of the density on a bond between two like atoms of a non-metal or metalloid to those atoms.", "Electrons between the atoms, as in an electride, count as an atom's unless the density has a maximum there."], "caution": "The crystal's structure or ground state is in some doubt; see the notes after the results.", "values": {"mean_charges_e": {"Sr": 1.11, "Zn": -2.22}, "charges_of_unlike_sites_e": {"Sr1": 1.14, "Sr2": 1.07}, "mean_basin_volumes_Å3": {"Sr": 27.1, "Zn": 58.0}}, "structure": {"cell": {"a": 8.229, "b": 5.341, "c": 10.206}, "sites": [["Sr", "4c", 0.0229, 0.25, 0.171], ["Sr", "4c", 0.1473, 0.25, 0.5741], ["Zn", "4c", 0.2464, 0.25, 0.8884]], "relaxed_in": "r²SCAN", "starting_structure": "a calculated one from the Alexandria database"}, "ground_state": {"method": "r²SCAN", "program": "our DFT code", "energy_above_hull_meV_per_atom": 44, "magnetic_order": "ferromagnetic", "kind_of_order_is_decided_in_this_method": false}, "notes_on_the_results": {"notes": ["The remaining notes are on the crystal's structure and ground state.", "Another structure of this formula, one built by analogy with a form of Sr₂Mg, in space group I4/mmm, lies 39 meV per atom below the crystal.", "The magnetic order is undecided, since a rougher run with opposed spins, which are slight within the atomic spheres, ended near or below parallel spins and wasn't followed up. DFT often gives a metal weak moments that the real one lacks, so this one's may not be real."]}, "run_times": {"this_property": ["Our DFT code, r²SCAN single point with Bader charges (12 atoms, 200 k-points, spin-polarised): 9.8 min on 16 vCPUs (Intel Xeon)."]}}